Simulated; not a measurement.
{"formula": "AgZn3GaS5", "space_group": "P1", "property": "surface energy and band edges", "of": {"face": "(0 0 1)", "terminations": ["AgZnS2, with ZnGaS at 1.93 Å beneath it as cut", "S, with ZnGa at 0.15 Å, S at 0.27 Å, AgZnS2 at 2.07 Å and Zn2S at 3.99 Å beneath it as cut"]}, "method": {"name": "r²SCAN on a slab", "program": "dft"}, "notes": ["The cut breaks 4.7 Zn–S (2.31 to 2.37 Å), 2.4 Ag–S (2.54 Å) and 2.4 Ga–S (2.29 Å) bonds per nm², for the two new faces together.", "The slab's two sides differ, so its energy and stress are their means, and any pair of numbers is in the order of the terminations.", "The slab is bare and stoichiometric. A learned potential (PET-OMat) chose its cut.", "The remaining notes are on the crystal's structure and ground state.", "r²SCAN puts Cu's and Ag's filled d levels too high, so such a compound's gap is typically 0.6 to 1.1 eV too narrow, and can close."], "caution": "Some of these results are doubtful; see the notes after them.", "structure": {"cell": {"a": 6.339, "b": 6.667, "c": 10.193, "alpha": 70.97, "beta": 90, "gamma": 89.96}, "sites": [["Ag", "1a", 0, 0, 0], ["Ag", "1a", 0.4981, 0.1329, 0.4015], ["Zn", "1a", 0.0056, 0.7866, 0.407], ["Zn", "1a", 0.0064, 0.4077, 0.1982], ["Zn", "1a", 0.497, 0.3434, 0.9973], ["Zn", "1a", 0.5087, 0.9243, 0.8072], ["Zn", "1a", 0.512, 0.5241, 0.6027], ["Zn", "1a", 1.0029, 0.596, 0.8029], ["Ga", "1a", 0.0052, 0.1915, 0.6002], ["Ga", "1a", 0.5057, 0.7268, 0.2027], ["S", "1a", 0.1007, 0.1283, 0.4016], ["S", "1a", 0.1356, 0.5154, 0.6051], ["S", "1a", 0.1349, 0.3567, 1.0011], ["S", "1a", 0.1393, 0.9303, 0.784], ["S", "1a", 0.1457, 0.7206, 0.2161], ["S", "1a", 0.6025, 0.9985, 0.0085], ["S", "1a", 0.6338, 0.6, 0.7976], ["S", "1a", 0.6369, 0.7737, 0.4], ["S", "1a", 0.6377, 0.4181, 0.1877], ["S", "1a", 0.6456, 0.1926, 0.6179]], "relaxed_in": "r²SCAN", "starting_structure": "a calculated one from the Materials Project", "slab": {"atoms": 60, "thickness_A": 28.9, "surface_cell": {"a": 6.34, "b": 6.67, "gamma": 90.0}}}, "values": {"mean_surface_energy_J_per_m2": null, "ionisation_energy_eV": null, "electron_affinity_eV": null}, "ground_state": {"method": "r²SCAN", "program": "dft", "energy_above_hull_meV_per_atom": 13, "magnetic_order": "none"}, "notes_on_the_results": {"notes": ["As cut, the slab has an electric field inside, from a polar cut or from charge that passes between its sides, and it wasn't relaxed. Another termination of this face needn't have one. Such a field tilts a slab's levels, and makes its energy depend on its thickness. So its figures are unreliable, and none is given as a value."], "on_the_method": {"known_error": "None applies, since it gives no value."}}, "run_times": {"this_property": ["The learned potential PET-OMat, first guess at the structure, which DFT may not use (20 atoms): 10 s on 4 vCPUs (AMD EPYC).", "The learned potential PET-OMat, screening and relaxations of candidate slabs, 6 runs (at most 128 atoms): from 86 s (1 face) to 9.2 min (19 faces) on 16 vCPUs, summing to 21 min.", "r²SCAN single point, 27 runs: from 15 s (20 atoms, 64 k-points) to 13 min (100 atoms, 36 k-points, cell with vacuum) on 16 vCPUs (AMD EPYC), summing to 81 min.", "r²SCAN single point, 4 runs (20 atoms): from 20 s (32 k-points) to 39 s (48 k-points) on 4 vCPUs, summing to 1.8 min.", "r²SCAN relaxation in a fixed cell, 2 runs (3 k-points, cell with vacuum, 5 steps): 58 s (80 atoms) and 99 s (120 atoms) on 16 vCPUs (AMD EPYC).", "r²SCAN single point with band energies (120 atoms, 8 k-points, bands at 11 k-points, cell with vacuum): 6.6 min on 16 vCPUs (AMD EPYC).", "r²SCAN single point with band energies, 2 runs (20 atoms, 24 k-points, bands at 1 k-point): 31 s each on 4 vCPUs (AMD EPYC).", "HSE06 single point (20 atoms, 24 k-points): 31 s on 16 vCPUs (AMD EPYC).", "HSE06 single point (80 atoms, 2 k-points, cell with vacuum): 26 min on 16 vCPUs (AMD EPYC).", "Together these used 37 vCPU-hours.", "These runs were for 11 cuts of its faces together."]}}